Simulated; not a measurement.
{"formula": "Bi5Os2O12", "space_group": "C2/m", "property": "altermagnetism and spin splitting", "method": {"name": "r²SCAN", "program": "dft", "known_error": "Its classing of a given order agreed with a second analysis for all 137 antiferromagnets in our tests, so it is as sure as the calculated order and structure."}, "notes": ["The values leave out spin–orbit coupling.", "The remaining notes are on the crystal's structure and ground state.", "The ground state's band edges weren't searched for again with spin–orbit coupling, so its gap with that may be too wide. The ground state's two gaps alone don't show whether spin–orbit coupling has inverted the bands.", "The magnetic orders were compared without spin–orbit coupling, which is strong on Os, and can change which is lowest.", "r²SCAN can choose the wrong magnetic order, or give one to a crystal that really has none."], "caution": "The crystal's structure or ground state is in some doubt; see the notes after the results.", "structure": {"cell": {"a": 13.167, "b": 5.716, "c": 7.9, "beta": 110.24}, "sites": [["Bi", "2a", 0, 0, 0], ["Bi", "4i", 0.3017, 0, 0.1543], ["Bi", "4i", 0.3063, 0, 0.6803], ["Os", "4h", 0, 0.2202, 0.5], ["O", "4i", 0.0097, 0, 0.3106], ["O", "4i", 0.4981, 0, 0.657], ["O", "8j", 0.1532, 0.2484, 0.0921], ["O", "8j", 0.1595, 0.2427, 0.6117]], "relaxed_in": "r²SCAN", "starting_structure": "a calculated one from the Alexandria database"}, "values": {"is_altermagnet": false, "largest_spin_moment_within_a_sphere_μB": 0.64}, "ground_state": {"method": "r²SCAN", "program": "dft", "energy_above_hull_meV_per_atom": 50, "magnetic_order": "antiferromagnetic"}, "notes_on_the_results": {"notes": ["In the calculated order, spins are parallel out to 2.52 Å, and opposed in all of the Os–Os pairs at 3.20 Å. The real crystal's pattern can be another.", "It isn't an altermagnet, since a translation takes one spin's atoms to the other's, which makes the two spins' bands the same at every k-point. None of the orders that were searched is one.", "The remaining notes are on the crystal's structure and ground state.", "Without a U, the gap in r²SCAN of a compound with moments on an open d shell can be several times too narrow."]}}